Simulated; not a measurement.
{"step": "AlH2(iPr-amd)* → AlH(iPr-amd)* + H*", "abbreviations": {"iPr-amd": "N,N'-diisopropylacetamidinate, C8H17N2"}, "face": "Co(0001)", "about": "Part of a network of reactions for the thermal atomic layer deposition of Co on itself. The slab was cut from the crystal at rev-vdW-DF2's lattice (a = 2.478, c = 4.003 Å), and is 6.0 Å thick, with its lowest 50% of atoms held. It's a magnet in rev-vdW-DF2, with up to 1.7 μB on an atom, and the learned potentials that proposed its structures take no spin. In rev-vdW-DF2's tests of this slab with Cl, CO and an adatom, a finer k-mesh than the energies' moved an energy of adsorption by up to 0.02 eV (1.2%), a wider cell (where the site was the same) by 0.01 eV (0.7%), and more held layers by 0.02 eV (0.9%), where the percentages are of those energies' mean size. r²SCAN+rVV10 makes the clean slab a stronger magnet than rev-vdW-DF2 does (1.80 μB an atom against 1.67), and can stand apart on it: counted from CH₄ and H₂, it puts a C atom 0.67 eV higher, against at most 0.13 on the pure metals without spin.", "method": "Plane-wave PAW DFT in our DFT code. rev-vdW-DF2 made the structures and vibrations, from starts that learned potentials proposed, and r²SCAN+rVV10, optB88-vdW and RPBE are single points on those structures. optB88-vdW is close kin to rev-vdW-DF2, so their agreement shows little, and RPBE has no dispersion, so it binds large fragments too weakly. A star marks what is adsorbed. Each fragment is alone in its cell on a clean face, where a film that grows is crowded and rough. Energies are electronic, with no zero-point energy unless they say so. The slab is Co100, with its lowest 50 atoms held, in a cell of 1.33 nm² by 25 Å, with a dipole correction. Its k-mesh is 2×2 shifted for structures and 2×2 shifted for energies, which are extrapolated from a Gaussian smearing of 0.2 eV. Each energy had a search for lower electronic states. rev-vdW-DF2's also tested for a magnet, and the other methods have spin only where it found one. Wavenumbers are with the slab held still, so by the reduced mass the stretch of a bond to one of its atoms is too low, by up to about half where that atom is much the lighter. Reactants and products are each at their lowest found, and apart, from runs that aren't among those timed here. Free molecules and solids were relaxed in rev-vdW-DF2 too, in cells and meshes of their own, and each method has one cutoff for them and the slab. Atoms count as bonded within 1.22 times the sum of their covalent radii plus 0.1 Å, and hollows of different stacking aren't told apart.", "search": "The learned potential PET-MAD began 18 scans and 40 guesses with the bonds half made, and refined the lowest, which it also tried at 24 other places. Another learned potential climbed from 32 copies of the lowest tops. DFT tried 3 of the lowest paths, and a lower one may exist. Moves between sites and conformers are taken to be faster than the step. One calculator jumped between all these structures, which is the likely cause of any warning on its trajectory's energy.", "known_errors": ["Against 15 barriers of small molecules on Ru, Rh, Ir and NiAl, derived from measurements (three are those of functionals that match molecular beams, one of them RPBE), the mean absolute error was 0.41 eV (46% of the mean size) in rev-vdW-DF2, 0.50 (55%) in r²SCAN+rVV10, 0.35 (39%) in optB88-vdW and 0.16 (18%) in RPBE. On average rev-vdW-DF2 put the 7 from the gas 0.56 eV (77%) too low, the 5 splittings on the surface 0.29 eV (31%) too low and the 3 recombinations 0.28 eV (22%) too high. In rev-vdW-DF2, 29 differences between them of over 0.2 eV (0.87 on average) were 58% off, and 86% had the right sign. So rev-vdW-DF2 missed our pass mark (0.2 eV and 25%, with differences under 50% off and 85% right in sign). RPBE met it. Trends between faces are barely tested. No measured case had a halogen, a precursor or a large ligand, or was on Mo or a silicide.", "In all 26 whole reactions that were checked against tabulated enthalpies (of metal halides, carbonyls and RuO₄), all four methods put the way from the gaseous precursor to the film too far uphill, by a mean 1.6 to 1.9 eV a molecule (47% to 57% of the mean size). Their spread doesn't show this error, and how it's shared among the steps is unknown.", "A random 162 steps were searched again on PET-MAD alone, about three times as hard and from another seed. In rev-vdW-DF2 its top was over 0.1 eV lower (about 14% of a typical barrier) in 24, and that much higher in 11. Only 10 of the lower ones were converged saddles that lead to the products, and those were at most 0.5 eV lower.", "As a test of the program alone, VASP made r²SCAN+rVV10 single points on the same structures for 1099 steps of smaller fragments without spin. Its barriers differed from our DFT code's by a mean 0.004 eV (0.6% of their mean size), and by at most 0.03."], "outcome": "The top is a saddle that was converged on DFT's forces, with a negative curvature along its mode. DFT relaxations from its two sides gave the structures before and after it. Those could stop at 0.05 eV/Å, so either may be a shelf and no true minimum.", "top_above_the_reactants_eV": {"rev-vdW-DF2": 0.02, "r²SCAN+rVV10": 0.02, "optB88-vdW": 0.04, "RPBE": -0.01, "range": "0.05 eV, of values near zero (0.02 eV without RPBE)"}, "top_above_the_free_molecule_eV": {"rev-vdW-DF2": -2.12, "r²SCAN+rVV10": -2.35, "optB88-vdW": -2.1, "RPBE": -0.1, "range": "2.25 eV, 135% of their mean size (0.25 eV without RPBE)", "signs": "agree"}, "reaction_energy_eV": {"rev-vdW-DF2": -0.11, "r²SCAN+rVV10": -0.14, "optB88-vdW": -0.09, "RPBE": 0.2, "range": "0.34 eV, 252% of their mean size (0.05 eV without RPBE)", "signs": "differ, but only by RPBE's"}, "rates": {"about": "By transition-state theory, at kT/h over the highest in free energy of the top and the two sides, with no tunnelling, diffusion or count of equivalent paths. Where two fragments meet, a constant is per site, and is to be multiplied by both coverages. The adsorbate's atoms vibrate harmonically on a rigid slab, with imaginary modes and those under 50 cm⁻¹ raised to that, which understates the entropy of what is loosely bound.", "°C": [200, 300, 400], "forward": {"rev-vdW-DF2_zero_point_change_to_the_top_eV": -0.05, "rev-vdW-DF2_prefactor_over_the_top_at_300_°C_per_s": "1.3e+13", "log10_rate_constant_per_s": {"rev-vdW-DF2": [13.0, 13.1, 13.1], "r²SCAN+rVV10": [13.0, 13.1, 13.1], "optB88-vdW": [13.0, 13.1, 13.1], "RPBE": [10.5, 10.9, 11.3], "range": [2.5, 2.2, 1.8], "range_without_RPBE": [0.0, 0.0, 0.0]}}, "backward": {"rev-vdW-DF2_zero_point_change_to_the_top_eV": -0.04, "rev-vdW-DF2_prefactor_over_the_top_at_300_°C_per_s": "3.7e+13", "log10_rate_constant_per_s": {"rev-vdW-DF2": [12.1, 12.4, 12.7], "r²SCAN+rVV10": [11.8, 12.2, 12.5], "optB88-vdW": [12.4, 12.7, 12.9], "RPBE": [13.0, 13.1, 13.1], "range": [1.2, 0.9, 0.6], "range_without_RPBE": [0.6, 0.5, 0.4]}}, "from_the_gas": {"about": "Of an ideal gas that is trapped at every collision, and then either leaves or takes this step, on 15 sites a nm².", "collisions_per_site_and_s_at_10_Pa": [6200.0, 5600.0, 5200.0], "log10_chance_per_collision": {"rev-vdW-DF2": [0.0, 0.0, 0.0], "r²SCAN+rVV10": [0.0, 0.0, 0.0], "optB88-vdW": [0.0, 0.0, 0.0], "RPBE": [-8.5, -8.1, -7.8], "range": [8.5, 8.1, 7.8], "range_without_RPBE": [0.0, 0.0, 0.0]}}}, "in_rev-vdW-DF2": {"apart": {"AlH2(iPr-amd)*": "Al to 3 Co; N to 1 Co; H to 1 Co (×2)", "AlH(iPr-amd)*": "Al to 3 Co; N to 2 Co", "H*": "H to 3 Co"}, "along_the_path": {"before": {"eV_against_the_top_on_the_structures_mesh": -0.02, "parting_Al1–H29_Å": 1.87, "bonded": "Al to 3 Co; N to 1 Co; H to 1 Co (×2)"}, "top": {"eV_against_the_top_on_the_structures_mesh": 0.0, "parting_Al1–H29_Å": 2.17, "bonded": "Al to 4 Co; N to 1 Co; H to 1 Co (×2)"}, "after": {"eV_against_the_top_on_the_structures_mesh": -0.12, "parting_Al1–H29_Å": 2.94, "bonded": "Al to 4 Co; N to 1 Co; H to 3 Co; H to 1 Co"}}, "at_the_top": {"bonds_to_the_slab_Å": {"Al1–Co(s)": [2.28, 2.37, 2.37, 2.95], "N18–Co(s)": [2.16], "H29–Co(s)": [1.57], "H30–Co(s)": [1.6]}, "own_bonds_Å": {"C2–C6": 1.51, "Al1–N7": 1.84, "C6–N7": 1.37, "N7–C8": 1.48, "C8–C10": 1.53, "C8–C14": 1.53, "C6–N18": 1.32, "N18–C19": 1.49, "C19–C21": 1.53, "C19–C25": 1.53, "Al1–H30": 1.83}, "bader_charge_e": 0.52, "bader_charges_e": {"Al1": 2.07, "C2": 0.02, "C6": 0.99, "N7": -1.39, "C8": 0.35, "C10": 0.01, "C14": 0.01, "N18": -1.1, "C19": 0.33, "C21": 0.01, "C25": 0.02}, "work_function_eV": {"clean": 5.22, "with_it": 3.76}, "d_band_centre_of_the_bonded_atoms_when_clean_eV": -1.39, "moment_of_the_cell_μB": {"clean": 165.6, "with_it": 163.79}, "largest_move_of_a_slab_atom_Å": 0.4, "wavenumbers_cm-1": "389i 46 56 61 70 94 107 124 133 147 167 174 183 194 211 228 234 243 266 290 311 332 374 408 413 423 455 486 494 562 583 694 758 836 856 860 886 903 913 927 937 987 1007 1021 1094 1110 1113 1140 1157 1161 1213 1245 1296 1317 1331 1347 1350 1356 1368 1373 1412 1417 1424 1427 1430 1441 1446 1448 1449 1461 1488 1502 1580 2648 2922 2924 2931 2938 2942 2961 2982 2990 2999 2999 3008 3009 3010 3013 3016 3151", "structure_Å": "Al1 0.00 0.00 1.76; C2 -2.00 1.69 4.96; H3 -1.53 2.65 5.21; H4 -3.07 1.80 5.11; H5 -1.63 0.94 5.66; C6 -1.65 1.31 3.53; N7 -0.36 0.91 3.33; C8 0.71 1.39 4.24; H9 0.35 1.32 5.28; C10 1.96 0.51 4.14; H11 2.43 0.59 3.15; H12 1.72 -0.55 4.33; H13 2.70 0.84 4.88; C14 1.05 2.85 3.92; H15 1.79 3.24 4.64; H16 0.17 3.50 3.94; H17 1.49 2.92 2.91; N18 -2.52 1.33 2.54; C19 -3.98 1.42 2.85; H20 -4.46 1.28 1.84; C21 -4.48 2.79 3.30; H22 -5.56 2.87 3.09; H23 -4.32 3.00 4.37; H24 -3.98 3.59 2.72; C25 -4.52 0.22 3.63; H26 -4.22 0.21 4.69; H27 -4.18 -0.71 3.16; H28 -5.62 0.24 3.59; H29 -1.43 -1.57 1.33; H30 1.51 -1.03 1.66; Co(s) -1.12 -0.85 -0.03; Co(s) -2.24 1.36 0.40; Co(s) 1.46 -0.80 0.08; Co(s) 0.20 1.44 -0.10"}}, "notes": ["Whatever has over nine atoms other than H is in a wider cell than the rest. Each energy is taken against its own cell's clean slab.", "No barrier was sought between the gas and its adsorbed state.", "In RPBE the top lies below the reactants or the products, so the barrier is only the rise to the higher of those."], "doubts": ["Some of these results are doubtful; see the notes after them."], "notes_on_the_results": {"doubts": ["The top changes the cell's moment by -1.8 μB in rev-vdW-DF2, but by +0.2 in r²SCAN+rVV10, so their magnetic states may differ."]}, "run_times": ["a search for a fragment's poses with the learned potential PET-MAD (130 atoms): 2,372 s on 16 vCPUs (Intel Xeon).", "a search for a step's saddles with the learned potential PET-MAD (130 atoms): 2,456 s on 16 vCPUs (Intel Xeon).", "rev-vdW-DF2 search for a saddle and its ends in our DFT code, with the learned potential PET-MAD choosing the steps, 2 runs (130 atoms): 2,443 to 2,983 s each on 16 vCPUs (AMD EPYC, Intel Xeon).", "rev-vdW-DF2 relaxation of a slab in our DFT code (100 atoms): 225 s on 16 vCPUs (AMD EPYC).", "rev-vdW-DF2 single point on a slab in our DFT code, with a search for lower electronic states, 3 runs (100 to 130 atoms): 472 to 685 s each on 16 vCPUs (AMD EPYC, Intel Xeon).", "r²SCAN+rVV10 single point on a slab in our DFT code, with a search for lower electronic states, 2 runs (100 to 130 atoms): 743 to 836 s each on 16 vCPUs (AMD EPYC, Intel Xeon).", "optB88-vdW single point on a slab in our DFT code, with a search for lower electronic states, 2 runs (100 to 130 atoms): 289 to 406 s each on 16 vCPUs (AMD EPYC).", "RPBE single point on a slab in our DFT code, with a search for lower electronic states, 2 runs (100 to 130 atoms): 297 to 316 s each on 16 vCPUs (AMD EPYC, Intel Xeon).", "searches for saddles and their ends with a learned potential, and not DFT (130 atoms): 26 s on one shared H100.", "rev-vdW-DF2 force constants of an adsorbate by finite differences in our DFT code, 5 runs (130 atoms): 2,116 to 11,257 s each on 16 vCPUs (AMD EPYC, Intel Xeon)."]}